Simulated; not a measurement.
{"formula": "Ba2InNbO6", "space_group": "Fm-3m", "property": "Seebeck coefficient against doping and temperature", "of": {"carriers": "electrons"}, "method": {"name": "Boltzmann equation at a constant relaxation time, on HSE06's bands with spin–orbit coupling, as our own script fitted them to its levels and r²SCAN's", "program": "The DFT code and BoltzTraP2 26.3.1"}, "notes": ["BoltzTraP2 interpolated the bands from 75 k-points that symmetry leaves distinct, and misses further points near the edges by about 1 meV.", "Each mass is that of one parabolic band with as many electrons and the same conductivity or Seebeck coefficient.", "While one sign of carrier conducts, the coefficient depends on how the relaxation time changes with energy, and not on its length. The second set of values has scattering in proportion to the density of states, which in doped crystals missed measurements by more, nearly always falling short, and sometimes had the wrong sign.", "Doping only moves the Fermi level in the static crystal's bands, which is crude at 10²¹ per cm³. Phonon drag and polarons are left out, and whether the crystal can be so doped or so heated isn't calculated.", "The remaining notes are on the crystal's structure and ground state.", "In a wide-gap oxide of Ti, V, Nb, Ta, Mo or W, the gap in r²SCAN is typically 0 to 15% below the measured edge of absorption, by our tests."], "caution": "Some of these results are doubtful; see the notes after them.", "structure": {"cell": {"a": 8.307}, "sites": [["Ba", "8c", 0.25, 0.25, 0.25], ["In", "4a", 0, 0, 0], ["Nb", "4b", 0.5, 0.5, 0.5], ["O", "24e", 0.2603, 0, 0]], "relaxed_in": "r²SCAN", "starting_structure": "a calculated one from the Materials Project"}, "values": {"net_doping_per_cm3": [1e+18, 1e+19, 1e+20, 1e+21], "seebeck_coefficient_microvolt_per_K": {"300 K": [-734, -536, -340, -158], "600 K": [-810, -612, -414, -218], "900 K": [-851, -652, -454, -257]}, "seebeck_coefficient_with_scattering_by_density_of_states_microvolt_per_K": {"300 K": [-673, -475, -280, -108], "600 K": [-763, -565, -367, -177], "900 K": [-818, -619, -421, -228]}, "conductivity_over_relaxation_time_1e18_per_ohm_m_s": {"300 K": [0.012, 0.12, 1.1, 11], "600 K": [0.0094, 0.094, 0.93, 8.9], "900 K": [0.0076, 0.076, 0.75, 7.2]}, "fermi_level_above_the_conduction_band_bottom_eV": {"300 K": [-0.16, -0.1, -0.04, 0.04], "600 K": [-0.37, -0.25, -0.13, 0.0], "900 K": [-0.61, -0.43, -0.25, -0.06]}, "conductivity_mass_in_electron_masses": {"300 K": [2.4, 2.4, 2.5, 2.6], "600 K": [3.0, 3.0, 3.0, 3.2], "900 K": [3.7, 3.7, 3.7, 3.9]}, "seebeck_mass_in_electron_masses": {"300 K": [6.5, 6.5, 6.5, 6.6], "600 K": [5.8, 5.8, 5.8, 5.6], "900 K": [5.3, 5.3, 5.3, 5.2]}, "highest_power_factor_over_relaxation_time_1e10_W_per_m_K2_s": {"300 K": 27, "600 K": 42, "900 K": 48}, "doping_at_that_power_factor_per_cm3": {"300 K": 1e+21, "600 K": 1e+21, "900 K": 1e+21}, "seebeck_coefficient_at_that_power_factor_microvolt_per_K": {"300 K": -158, "600 K": -218, "900 K": -257}, "gap_of_these_bands_eV": 5.12}, "ground_state": {"method": "r²SCAN", "program": "dft", "energy_above_hull_meV_per_atom": 0, "magnetic_order": "none"}, "notes_on_the_results": {"notes": ["The bands are r²SCAN's, corrected by a fit to HSE06's own levels at 52 k-points. Near the edges the fit misses a point that is left out of it by about 1 meV, on average.", "The bands have a gap of 5.12 eV, against a gap of 4.04 eV in r²SCAN with spin–orbit coupling.", "Within 0.3 eV of their bottom, the conduction bands have minima at X (3 valleys), at Γ (one valley, 0.09 eV higher) and at Γ (one valley, 0.17 eV higher). Valleys with a barrier of under 15 meV between them count as one.", "The highest power factor is sought among the dopings of 10¹⁷ to 10²¹ per cm³ that give the coefficient the carriers' own sign, and leave the Fermi level within 0.5 eV of the gap. At 300, 600 and 900 K it is still rising at one of those limits."], "on_the_method": {"known_error": "In our only tests with gaps over 1 eV in r²SCAN, on three oxides and TiCoSb, whose gaps reach 2.2 eV, it fell short of all 14 measured coefficients, typically by a third."}}, "run_times": {"this_property": ["r²SCAN+SOC single point with band energies, 3 runs (10 atoms, 4×4×4 k-mesh): from 10 s (bands at 7 k-points) to 25 s (bands at 20 k-points) on 4 vCPUs (AMD EPYC), summing to 51 s.", "r²SCAN+SOC single point with band energies (10 atoms, 4×4×4 k-mesh, bands at 76 k-points): 17 s on 16 vCPUs (AMD EPYC).", "Gaussian-process model of a hybrid's correction to the bands, 3 runs: 1 to 2 s each on 4 vCPUs (Intel Xeon), summing to 5 s.", "HSE06+SOC single point with band energies, 2 runs (10 atoms, 3×3×3 k-mesh, light settings): 62 s (bands at 20 k-points) and 85 s (bands at 28 k-points) on 16 vCPUs (AMD EPYC).", "BoltzTraP2, band interpolation and Boltzmann transport (10 atoms, 13 bands, 75 irreducible k-points): 8 s on 4 vCPUs (Intel Xeon).", "BoltzTraP2, band interpolation and search for valleys (10 atoms, 13 bands, 75 irreducible k-points): 4 s on 4 vCPUs (Intel Xeon).", "Together these used 48 vCPU-minutes."]}}